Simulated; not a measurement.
{"formula": "GaICl", "space_group": "C2/m", "property": "effective masses", "method": {"name": "r²SCAN+rVV10 without spin–orbit coupling or phonons, as the bare bands' conductivity masses, averaged over each edge's carriers at 300 K", "program": "The DFT code and BoltzTraP2 26.3.1", "known_error": "In our tests against HSE06 with spin–orbit coupling, r²SCAN's mean masses were 8% off for the electrons of 12 semiconductors and 13% off for the holes of nine, which were mostly too light."}, "notes": ["A carrier's mass is the harmonic mean over directions.", "The distance to the next band is the least at one k-point, among the states within 0.1 eV of the edge.", "Spin–orbit coupling on its heavy atoms can change the masses markedly.", "Values are capped at 50 mₑ. A heavier mass is only rough, and the interpolation's noise can make it far too light.", "Coordinates of k are in the reciprocal axes of the conventional cell.", "The remaining notes are on the crystal's structure and ground state.", "The gap of a halide in r²SCAN+rVV10 is typically 25 to 35% too narrow, by our tests."], "caution": "Some of these results are doubtful; see the notes after them.", "structure": {"cell": {"a": 16.364, "b": 3.984, "c": 6.5, "beta": 106.46}, "sites": [["Ga", "4i", 0.0757, 0, 0.0264], ["I", "4i", 0.3779, 0, 0.1934], ["Cl", "4i", 0.1626, 0, 0.3447]], "relaxed_in": "r²SCAN+rVV10", "starting_structure": "a calculated one from the Alexandria database"}, "values": {"electron_mass_mₑ": 0.77, "electron_masses_by_direction_mₑ": {"along b": 0.45, "along c": 0.6, "normal to the bc plane": "over 50"}, "electron_density_of_states_mass_mₑ": 2.0, "effective_density_of_conduction_states_at_300_K_per_cm3": 7.1e+19, "conduction_bottom_at": "near k = (0, 0.49, 0.5)", "distance_to_the_next_conduction_band_eV": 1.0, "hole_mass_mₑ": 1.0, "hole_masses_by_direction_mₑ": {"at 8° from a": 0.48, "across that direction": 2.2}, "hole_density_of_states_mass_mₑ": 1.4, "effective_density_of_valence_states_at_300_K_per_cm3": 4.2e+19, "valence_top_at": "zone-boundary point k = (1, 0, 0)", "distance_to_the_next_valence_band_eV": 0.92}, "ground_state": {"method": "r²SCAN+rVV10", "program": "dft", "energy_above_hull_meV_per_atom": 15, "magnetic_order": "none"}, "notes_on_the_results": {"notes": ["Electrons, whose edge lies at a point near k = (0, 0.49, 0.5): 0.45 mₑ along b, 0.60 along c and 52 normal to the bc plane, with a harmonic mean of 0.77. Their density-of-states mass, with all bands and valleys, is 2.01 mₑ. At the edge's own wavevector, the next band lies 1.16 eV higher. Among the states within 0.1 eV of the edge, that vertical distance falls to about 1.00 eV.", "HSE06 puts the conduction bottom at zone-boundary point k = (1, 0, 0), so the electrons' masses may differ from these."]}, "run_times": {"this_property": ["r²SCAN+rVV10 single point with band energies, 2 runs (6 atoms, 48 k-points): 7 s (bands at 1 k-point) and 11 s (bands at 86 k-points) on 4 vCPUs (AMD EPYC).", "r²SCAN+rVV10 single point with band energies, 4 runs (6 atoms, 48 k-points): from 6 s (bands at 292 k-points) to 17 s (bands at 320 k-points) on 16 vCPUs, summing to 40 s.", "BoltzTraP2, band interpolation and Boltzmann transport (6 atoms, 2 bands, 602 irreducible k-points): 5 s on 4 vCPUs (Intel Xeon).", "Together these used 12 vCPU-minutes."]}}